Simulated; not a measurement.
{"film": "amorphous ZrO₂", "guest": "Sb", "method": "Plane-wave PAW DFT in our DFT code, at Γ, in fixed periodic cells with one added atom of the guest. Many starts were proposed by a learned potential, and r²SCAN found every structure here, with a cutoff of 330 eV, coarse grids and a held total spin. Energies are single points at those structures, with a free spin and the program's search for lower electronic states, in r²SCAN, r²SCAN+rVV10 and PBEsol at 570 eV, and in HSE06 and DD-PBE0 at 510 eV. (The cutoffs are smooth, and the program's warnings quote their upper ends, 10% higher.) Another method may prefer another site, spin or path than r²SCAN's. DD-PBE0 is PBE0 with 1/ε∞ of exact exchange, here 0.22. A full shell with a wide gap was tested for a magnetic state only in r²SCAN. There is no spin–orbit coupling, and no thermal or zero-point term. A cell's highest filled and lowest empty Kohn–Sham levels are given where they lie at the guest, shifted for its images, which can put them outside the gap.", "cells": "The film is modelled by 6 periodic cells, with no surface, which were chosen from 12 for a low energy and a wide gap. First the learned potential PET-MAD-S 1.6 quenched them from the melt at a median rate of about 70 K/ps, with springs to keep hot anions from pairing. r²SCAN, in an earlier build of our DFT code, then aged each by keeping whichever of over 100 local disturbances lowered it, and r²SCAN+rVV10 relaxed it to zero stress. This record uses 3 of them.", "check_against_measurements": "We found no measured energy of solution or charge level to check these against. Ten ions' bonds in silica, two silicate glasses and As₂Se₃ were a mean of 3.7% from those in X-ray absorption, and mostly too long, which missed our mark of 3%. The measured ions have compensating charges nearby, which these lack, and six are in a glass of another composition.", "known_errors": "Cells scatter by a median 0.14 eV, and in 10 trials another seed's first search moved the stablest energy by a mean of 0.15 eV (each about 6% of a typical one), and at worst by 0.65 eV. In cells four times as large, 9 energies at charge +1 moved by a mean of 0.02 eV (about 1%), 16 at +2 by 0.10 eV (2%), and 10 at higher charges by 0.25 eV (5%), and at worst by 0.53 eV. About a tenth of charged sites have a potential that is centred away from the guest, and can be further off. VASP's r²SCAN, at the same structures, differed from 21 energies of solution by a mean of 0.04 eV (1.5%). A search twice as hard found a site over 0.1 eV lower for 16 of 81 charges, and ended that much higher for 3. Real films have rarer and deeper sites, and other defects, than a few small cells do, and their density may differ.", "film_alone": {"atoms_in_a_cell": {"O": 72, "Zr": 36}, "density_g_per_cm3": 5.51, "r²SCAN_permittivity_at_Γ_as_a_median_of_three_cells": {"static": 21.48, "optical": 4.61}, "gap_at_Γ_eV": {"r²SCAN": 4.1, "r²SCAN+rVV10": 4.09, "PBEsol": 3.59, "HSE06": 5.17, "DD-PBE0": 5.66}}, "definitions": "An energy of solution is that of moving one atom from its own crystal (rhombohedral Sb, relaxed in each semilocal method on a dense mesh), or from the vacuum, to the lowest site found in a cell. Any electrons go to or from the middle of that method's gap. A real contact sets another Fermi level, and each eV higher adds the charge × 1 eV, so a negative energy needn't mean that the metal dissolves. A charge is the whole cell's, and needn't be the guest's oxidation state. Its images are corrected by Kumagai and Oba's scheme. Charges from −1 to +5 were tried. A learned potential relaxed over 100 starts in a cell, in its voids and its bonds, and at each charge r²SCAN relaxed the lowest few and some others. In cell 1 r²SCAN also started from low sites found there for Au, Sc and Ru. In cell 2 r²SCAN also started from low sites found there for Sc, Nb and Y. In cell 3 r²SCAN also started from low sites found there for Cr, Ni and Ir. The guest replaces no atom, so a slow reaction with the film could end lower. A charge has values only if r²SCAN leaves no loose electron, hole or spin in the film in at least half of the cells, though the film's own bonds may take up or give a pair of electrons. A level under 0 or over the gap lies in a band. Two of the film's atoms count as bonded up to 0.33 Å over their covalent radii's sum, unless both are Si, Ge, B or P and they share two or more N, O or C neighbours. A bond is listed as broken or made only if their distance also changes by over 0.5 Å, and a metal's contacts with metals, Si or Ge aren't listed.", "stablest_charge_at_mid-gap": {"r²SCAN": "+3", "r²SCAN+rVV10": "+3", "PBEsol": "+3", "HSE06": "+3", "DD-PBE0": "+3"}, "its_mean_energy_of_solution_eV": {"from_its_crystal": {"r²SCAN": 0.3, "r²SCAN+rVV10": 0.01, "PBEsol": 0.11}, "from_the_free_atom": {"r²SCAN": -2.24, "r²SCAN+rVV10": -2.78, "PBEsol": -2.99, "HSE06": -2.59, "DD-PBE0": -2.55}}, "references'_moments_μB": {"the_free_atom": 3.0}, "mean_charge_levels_over_the_valence_edge_eV": {"r²SCAN": {"+5/+3": 1.61, "+3/+1": 2.89, "+1/−1": 3.0}, "r²SCAN+rVV10": {"+5/+3": 1.59, "+3/+1": 2.88, "+1/−1": 2.98}, "PBEsol": {"+5/+3": 1.24, "+3/+1": 2.51, "+1/−1": 2.76}, "HSE06": {"+5/+3": 2.32, "+3/+1": 3.57, "+1/−1": 3.82}, "DD-PBE0": {"+5/+3": 2.52, "+3/+1": 3.79, "+1/−1": 4.03}}, "methods_agree_on": {"the_stablest_charge": true, "the_sign_from_its_crystal": true, "the_sign_from_the_free_atom": true}, "by_charge": {"−1": {"mean_from_its_crystal_eV": {"r²SCAN": 3.89, "r²SCAN+rVV10": 3.55, "PBEsol": 3.46}, "mean_from_the_free_atom_eV": {"r²SCAN": 1.35, "r²SCAN+rVV10": 0.76, "PBEsol": 0.36, "HSE06": 1.84, "DD-PBE0": 1.78}, "r²SCAN_lowest_sites": {"cell 1": {"from_its_crystal_eV": 4.39, "charge_correction_in_that_eV": 0.08, "film's_bonds_changed": {"broken": {"Zr–O": 6}, "made": {"Zr–O": 5}}, "neighbours_Å": "O 2.13, O 2.35, Zr 2.78, Zr 2.84, Zr 2.89, Zr 3.14", "guest's_Bader_charge_e": -0.13, "cell's_moment_μB": 0, "highest_filled_level": {"over_the_film's_valence_edge_eV": 2.0, "share_on_the_guest": 0.35}, "atoms_within_3.6_Å_of_the_guest_xyz": "O 0.38 -1.65 -1.29; O 0.69 1.66 1.51; Zr 1.41 -0.61 2.32; O -1.13 0.00 -2.59; Zr 2.26 1.71 -0.23; Zr -2.55 0.89 -1.02; O 0.75 -2.49 1.55; O -2.11 2.08 0.62; Zr 1.07 0.20 -2.94; Zr -2.19 0.62 2.17; O 2.92 0.43 1.27; O -3.18 -0.31 0.47; O 2.73 -0.22 -1.78; O 1.37 2.18 -2.29; O -0.62 -0.02 3.39"}, "cell 2": {"from_its_crystal_eV": 3.69, "charge_correction_in_that_eV": 0.07, "film's_bonds_changed": {"broken": {"Zr–O": 2}, "made": {"Zr–O": 5}}, "neighbours_Å": "O 2.11, Zr 2.92, Zr 2.93", "guest's_Bader_charge_e": -0.12, "cell's_moment_μB": 0, "highest_filled_level": {"over_the_film's_valence_edge_eV": 2.47, "share_on_the_guest": 0.47}, "atoms_within_3.6_Å_of_the_guest_xyz": "O -1.06 1.80 0.26; Zr -0.49 -0.09 -2.87; Zr -2.01 -1.88 1.00; O 1.66 -0.01 -2.47; O -2.56 0.29 1.69; O 1.80 -2.41 -1.10; O -0.08 -2.99 1.15; O 1.41 -0.13 2.89; O -2.06 1.25 -2.14; O 3.34 0.09 0.27; Zr -3.12 1.24 -0.28; O 2.07 2.58 -0.90; Zr -1.54 2.16 2.29; Zr 0.76 -2.03 2.82; O -3.45 -0.79 -0.40"}, "cell 3": {"from_its_crystal_eV": 3.59, "charge_correction_in_that_eV": 0.04, "film's_bonds_changed": {"broken": {"Zr–O": 1}, "made": {"Zr–O": 3}}, "neighbours_Å": "O 2.26, O 2.31, Zr 2.89, Zr 2.95", "guest's_Bader_charge_e": -0.13, "cell's_moment_μB": 0, "highest_filled_level": {"over_the_film's_valence_edge_eV": 2.02, "share_on_the_guest": 0.43}, "atoms_within_3.6_Å_of_the_guest_xyz": "O -1.39 -1.78 -0.15; O 1.82 1.28 0.60; Zr 2.56 -0.76 1.09; O -1.84 1.34 1.83; Zr -0.09 2.43 1.67; Zr 1.64 2.04 -1.45; Zr 0.30 -2.88 -0.75; O -1.77 -0.24 -2.52; O -0.01 3.15 -0.57; O 1.13 -1.83 -2.39; O 1.96 -2.76 0.56"}}}, "0": {"mean_from_its_crystal_eV": {"r²SCAN": 3.2, "r²SCAN+rVV10": 2.86, "PBEsol": 2.72}, "mean_from_the_free_atom_eV": {"r²SCAN": 0.66, "r²SCAN+rVV10": 0.07, "PBEsol": -0.38, "HSE06": 0.92, "DD-PBE0": 0.88}, "r²SCAN_lowest_sites": {"cell 1": {"from_its_crystal_eV": 3.74, "film's_bonds_changed": {"broken": {"Zr–O": 1}, "made": {"Zr–O": 3}}, "neighbours_Å": "O 2.16, O 2.38, O 2.45, Zr 3.00, Zr 3.13, Zr 3.17", "guest's_Bader_charge_e": 0.45, "cell's_moment_μB": 1.0, "guest's_Hirshfeld_moment_μB": 0.34, "highest_filled_level": {"over_the_film's_valence_edge_eV": 2.61, "share_on_the_guest": 0.3}, "lowest_empty_level": {"over_the_film's_valence_edge_eV": 3.43, "share_on_the_guest": 0.27}, "atoms_within_3.6_Å_of_the_guest_xyz": "O -0.18 -0.58 -2.07; O -1.36 0.26 1.94; O -1.33 -2.03 0.32; O 2.25 0.75 1.71; O 2.56 1.13 -0.94; Zr -1.80 2.24 0.86; O 1.80 -1.90 1.52; Zr -2.27 0.00 -2.09; Zr 3.03 -0.69 0.41; Zr 1.12 2.84 -0.86; O 0.69 1.79 -2.64; O -3.11 0.99 -0.36; Zr 1.89 0.10 -2.72; O -1.12 2.94 -1.24; O 0.85 -3.15 -1.29; O 2.86 -1.38 -1.51; Zr -2.22 -1.68 2.23"}, "cell 2": {"from_its_crystal_eV": 2.81, "film's_bonds_changed": {"made": {"Zr–O": 1}}, "neighbours_Å": "O 2.17, O 2.39, Zr 3.28", "guest's_Bader_charge_e": 0.35, "cell's_moment_μB": 1.0, "guest's_Hirshfeld_moment_μB": 0.54, "highest_filled_level": {"over_the_film's_valence_edge_eV": 2.22, "share_on_the_guest": 0.47}, "lowest_empty_level": {"over_the_film's_valence_edge_eV": 3.44, "share_on_the_guest": 0.43}, "atoms_within_3.6_Å_of_the_guest_xyz": "O -1.27 -0.99 -1.45; O 1.06 -0.13 2.13; O 2.95 0.01 -0.37; O -2.85 0.24 0.85; Zr -2.28 -1.92 0.22; Zr 0.36 -2.10 2.15; O -0.29 2.93 0.90; O 1.17 -0.12 -2.85; Zr -1.94 2.05 1.66; O -0.47 -3.26 0.59; O 1.69 2.49 -1.59; O 1.44 -2.54 -1.75; Zr -0.95 -0.30 -3.28; Zr 2.98 0.17 1.72; O -1.60 -1.57 2.70"}, "cell 3": {"from_its_crystal_eV": 3.04, "film's_bonds_changed": "none", "neighbours_Å": "O 2.21, O 2.41, O 2.61, Zr 3.28", "guest's_Bader_charge_e": 0.36, "cell's_moment_μB": 1.0, "guest's_Hirshfeld_moment_μB": 0.48, "highest_filled_level": {"over_the_film's_valence_edge_eV": 2.42, "share_on_the_guest": 0.43}, "lowest_empty_level": {"over_the_film's_valence_edge_eV": 3.6, "share_on_the_guest": 0.36}, "atoms_within_3.6_Å_of_the_guest_xyz": "O -0.34 0.79 2.04; O -0.21 -1.09 -2.14; O -1.58 2.08 0.07; O -0.14 -2.73 0.33; Zr -1.70 -2.10 -1.09; O 1.29 2.76 -0.05; Zr -0.34 2.75 -1.47; O 2.95 0.63 1.22; Zr 2.84 1.45 -0.80; O -3.13 -0.43 -0.90; Zr 1.35 2.01 2.22; O 2.76 -1.75 -0.49; O 1.23 1.79 -2.68"}}}, "+1": {"mean_from_its_crystal_eV": {"r²SCAN": 1.99, "r²SCAN+rVV10": 1.68, "PBEsol": 1.54}, "mean_from_the_free_atom_eV": {"r²SCAN": -0.55, "r²SCAN+rVV10": -1.11, "PBEsol": -1.56, "HSE06": -0.62, "DD-PBE0": -0.62}, "r²SCAN_lowest_sites": {"cell 1": {"from_its_crystal_eV": 2.18, "charge_correction_in_that_eV": 0.06, "film's_bonds_changed": {"broken": {"Zr–O": 10}, "made": {"Zr–O": 6}}, "neighbours_Å": "O 2.03, O 2.07, O 2.16, Zr 2.99, Zr 3.12", "guest's_Bader_charge_e": 0.96, "cell's_moment_μB": 0, "highest_filled_level": {"over_the_film's_valence_edge_eV": 1.57, "share_on_the_guest": 0.36}, "atoms_within_3.6_Å_of_the_guest_xyz": "O 0.59 -1.93 -0.28; O 0.26 -0.21 2.05; O -0.29 -0.37 -2.11; O -0.96 2.25 -1.45; O -1.74 1.78 1.40; Zr -2.91 0.67 0.09; Zr 1.78 -0.13 -2.48; Zr 2.83 1.29 0.24; O -2.70 -0.74 1.46; O 1.29 2.90 0.54; O 2.13 1.89 -1.67; Zr -0.50 -2.55 -2.08; Zr -1.56 0.21 2.98; O 3.20 -0.60 -1.05; O -2.47 -2.08 -1.50"}, "cell 2": {"from_its_crystal_eV": 1.89, "charge_correction_in_that_eV": 0.07, "film's_bonds_changed": {"made": {"Zr–O": 1}}, "neighbours_Å": "O 2.12, O 2.20, O 2.33", "guest's_Bader_charge_e": 0.97, "cell's_moment_μB": 0, "atoms_within_3.6_Å_of_the_guest_xyz": "O -0.70 1.96 0.40; O -1.43 -0.92 -1.38; O 0.97 -0.20 2.11; O 2.90 -0.13 -0.33; O 1.01 -0.23 -2.84; Zr -2.40 -1.92 0.27; Zr 0.23 -2.14 2.23; O -3.00 0.15 0.92; O 1.53 2.36 -1.52; O 1.27 -2.66 -1.68; Zr 2.90 0.06 1.76; Zr -2.18 1.87 1.83; O -0.62 -3.32 0.69; Zr -1.14 -0.33 -3.26"}, "cell 3": {"from_its_crystal_eV": 1.89, "charge_correction_in_that_eV": 0.06, "film's_bonds_changed": "none", "neighbours_Å": "O 2.11, O 2.15, O 2.42, Zr 2.89", "guest's_Bader_charge_e": 0.89, "cell's_moment_μB": 0, "highest_filled_level": {"over_the_film's_valence_edge_eV": 1.7, "share_on_the_guest": 0.4}, "atoms_within_3.6_Å_of_the_guest_xyz": "O -0.13 0.68 1.99; O -1.18 1.79 -0.18; O -0.15 -0.93 -2.23; O 0.12 -2.64 0.24; Zr -1.48 -2.15 -1.23; O 1.47 2.71 -0.26; O -2.95 -0.50 -1.07; Zr 1.59 1.94 2.07; O 3.08 0.55 1.05; Zr -0.13 2.80 -1.75; Zr -1.96 1.93 2.03; Zr 3.05 1.41 -0.94; O -2.44 -2.43 0.58; O 2.96 -1.78 -0.62"}}}, "+3": {"mean_from_its_crystal_eV": {"r²SCAN": 0.3, "r²SCAN+rVV10": 0.01, "PBEsol": 0.11}, "mean_from_the_free_atom_eV": {"r²SCAN": -2.24, "r²SCAN+rVV10": -2.78, "PBEsol": -2.99, "HSE06": -2.59, "DD-PBE0": -2.55}, "r²SCAN_lowest_sites": {"cell 1": {"from_its_crystal_eV": 1.34, "charge_correction_in_that_eV": 0.61, "film's_bonds_changed": {"broken": {"Zr–O": 1}}, "neighbours_Å": "O 1.99, O 2.03, O 2.10, O 2.22, Zr 3.08", "guest's_Bader_charge_e": 1.96, "cell's_moment_μB": 0, "atoms_within_3.6_Å_of_the_guest_xyz": "O -0.64 1.79 -0.58; O -1.33 -1.53 0.16; O -0.34 -0.27 -2.05; O -1.26 0.58 1.74; O 1.74 -1.54 1.33; O 2.21 1.08 1.53; O 2.40 1.48 -1.11; Zr 3.05 -0.35 0.23; O 0.78 -2.74 -1.42; Zr 0.19 -3.25 0.55; Zr -2.38 0.44 -2.25; O -3.11 1.17 -0.39; Zr -1.92 2.61 0.86; Zr -2.30 -1.30 2.11; O 2.78 -0.99 -1.68; Zr 0.98 3.16 -1.04; Zr 1.81 0.49 -2.92"}, "cell 2": {"charge_correction_in_that_eV": 0.64, "film's_bonds_changed": {"broken": {"Zr–O": 10}, "made": {"Zr–O": 11}}, "neighbours_Å": "O 2.04, O 2.08, O 2.11, O 2.17", "guest's_Bader_charge_e": 1.99, "cell's_moment_μB": 0, "atoms_within_3.6_Å_of_the_guest_xyz": "O 0.76 1.75 -0.72; O 0.08 -0.26 2.06; O -1.37 1.52 0.51; O 2.11 0.07 0.51; O -1.93 -2.18 -1.16; O -1.41 0.55 -2.83; Zr 1.73 0.79 2.61; Zr -0.83 3.09 -0.80; O -2.76 -0.68 1.81; Zr 2.87 1.72 -0.65; O 1.53 0.47 -3.03"}, "cell 3": {"from_its_crystal_eV": -0.14, "charge_correction_in_that_eV": 0.35, "film's_bonds_changed": {"broken": {"Zr–O": 18}, "made": {"Zr–O": 19}}, "neighbours_Å": "O 1.96, O 2.04, O 2.05, O 2.34, Zr 3.04", "guest's_Bader_charge_e": 1.99, "cell's_moment_μB": 0, "highest_filled_level": {"over_the_film's_valence_edge_eV": 0.23, "share_on_the_guest": 0.23}, "atoms_within_3.6_Å_of_the_guest_xyz": "O 1.02 0.23 1.65; O 1.59 -0.97 -0.85; O -0.51 -1.80 0.84; O -1.69 0.68 1.47; O -0.17 0.19 -2.71; O 0.50 2.54 -0.85; Zr -1.28 1.90 -2.00; Zr 0.76 -1.85 -2.54; Zr -2.35 -1.26 1.94; Zr -0.23 1.41 2.98; O -2.93 0.69 -1.52; Zr 0.96 -2.07 2.72"}}}, "+4": {"mean_from_its_crystal_eV": {"r²SCAN": 1.46, "r²SCAN+rVV10": 1.16, "PBEsol": 1.22}, "mean_from_the_free_atom_eV": {"r²SCAN": -1.08, "r²SCAN+rVV10": -1.63, "PBEsol": -1.88, "HSE06": -1.57, "DD-PBE0": -1.5}, "r²SCAN_lowest_sites": {"cell 1": {"from_its_crystal_eV": 2.39, "charge_correction_in_that_eV": 0.99, "film's_bonds_changed": {"broken": {"Zr–O": 7}, "made": {"Zr–O": 7}}, "neighbours_Å": "O 1.99, O 2.03, O 2.06, O 2.10, O 2.24, O 2.60", "guest's_Bader_charge_e": 2.42, "cell's_moment_μB": 1.0, "guest's_Hirshfeld_moment_μB": 0.31, "highest_filled_level": {"over_the_film's_valence_edge_eV": 1.06, "share_on_the_guest": 0.29}, "lowest_empty_level": {"over_the_film's_valence_edge_eV": 1.85, "share_on_the_guest": 0.28}, "atoms_within_3.6_Å_of_the_guest_xyz": "O 1.86 0.32 -0.62; O -0.46 0.65 -1.86; O 0.51 1.35 1.48; O -0.10 -1.87 -0.96; O -2.13 0.31 0.61; O 1.06 -1.60 1.76; Zr -0.77 -1.27 -2.78; Zr -1.53 1.41 2.53; Zr 1.31 -3.06 -0.04; Zr 1.78 0.96 -2.64; Zr 1.76 0.04 2.91; Zr 2.46 2.39 0.31; O -2.28 -2.30 1.43; O -2.69 -1.10 -2.04; O -1.89 2.86 0.99; O 1.63 2.74 -1.60"}, "cell 2": {"from_its_crystal_eV": 0.99, "charge_correction_in_that_eV": 0.89, "film's_bonds_changed": {"broken": {"Zr–O": 4}, "made": {"Zr–O": 5}}, "neighbours_Å": "O 2.04, O 2.04, O 2.10, O 2.20, O 2.28, O 2.53", "guest's_Bader_charge_e": 2.42, "cell's_moment_μB": 1.0, "guest's_Hirshfeld_moment_μB": 0.3, "highest_filled_level": {"over_the_film's_valence_edge_eV": 0.81, "share_on_the_guest": 0.28}, "lowest_empty_level": {"over_the_film's_valence_edge_eV": 1.59, "share_on_the_guest": 0.29}, "atoms_within_3.6_Å_of_the_guest_xyz": "O 0.88 -1.30 -1.31; O 0.60 1.80 -0.75; O 1.97 0.30 0.65; O 0.00 -0.29 2.18; O -1.52 1.58 0.62; O -1.89 -1.42 -0.91; O -1.55 0.75 -2.70; Zr 1.55 0.92 2.73; Zr -1.01 3.15 -0.70; Zr 2.70 1.98 -0.52; O -0.25 -3.39 0.08; O 2.31 -2.21 1.38; O 1.42 0.83 -3.10; Zr 1.63 -3.12 -0.38; O -2.94 -0.57 1.97"}, "cell 3": {"from_its_crystal_eV": 1.0, "charge_correction_in_that_eV": 0.64, "film's_bonds_changed": {"broken": {"Zr–O": 17}, "made": {"Zr–O": 19}}, "neighbours_Å": "O 1.98, O 2.00, O 2.02, O 2.18, O 2.33, O 2.54", "guest's_Bader_charge_e": 2.38, "cell's_moment_μB": 1.0, "guest's_Hirshfeld_moment_μB": 0.27, "highest_filled_level": {"over_the_film's_valence_edge_eV": 0.88, "share_on_the_guest": 0.26}, "lowest_empty_level": {"over_the_film's_valence_edge_eV": 1.73, "share_on_the_guest": 0.27}, "atoms_within_3.6_Å_of_the_guest_xyz": "O 0.94 0.12 1.74; O 1.53 -1.00 -0.80; O -0.69 -1.76 0.70; O -0.45 -0.02 -2.13; O -1.74 0.66 1.40; O 0.33 2.41 -0.72; Zr -1.51 1.88 -1.89; Zr 0.59 -1.96 -2.45; Zr -0.34 1.37 3.00; Zr -2.46 -1.28 1.94; O -3.13 0.66 -1.41; Zr 0.87 -2.10 2.79"}}}, "+5": {"mean_from_its_crystal_eV": {"r²SCAN": 1.19, "r²SCAN+rVV10": 0.91, "PBEsol": 1.22}, "mean_from_the_free_atom_eV": {"r²SCAN": -1.35, "r²SCAN+rVV10": -1.88, "PBEsol": -1.88, "HSE06": -2.05, "DD-PBE0": -1.94}, "r²SCAN_lowest_sites": {"cell 1": {"from_its_crystal_eV": 2.29, "charge_correction_in_that_eV": 1.53, "film's_bonds_changed": {"broken": {"Zr–O": 7}, "made": {"Zr–O": 7}}, "neighbours_Å": "O 1.96, O 1.98, O 2.00, O 2.02, O 2.04, O 2.07", "guest's_Bader_charge_e": 3.03, "cell's_moment_μB": 0, "atoms_within_3.6_Å_of_the_guest_xyz": "O 1.81 0.33 -0.68; O 0.42 1.39 1.35; O -0.25 -1.75 -0.94; O -1.94 0.28 0.49; O -0.48 0.68 -1.86; O 0.77 -1.27 1.44; Zr -0.85 -1.19 -2.85; Zr 1.18 -3.05 -0.17; Zr -1.57 1.46 2.50; Zr 1.71 0.12 2.85; Zr 1.71 1.00 -2.69; Zr 2.40 2.46 0.25; O -2.36 -2.27 1.38; O 1.57 2.78 -1.65"}, "cell 2": {"from_its_crystal_eV": 0.87, "charge_correction_in_that_eV": 1.45, "film's_bonds_changed": {"broken": {"Zr–O": 4}, "made": {"Zr–O": 5}}, "neighbours_Å": "O 1.91, O 1.95, O 2.02, O 2.03, O 2.04, O 2.10", "guest's_Bader_charge_e": 3.08, "cell's_moment_μB": 0, "lowest_empty_level": {"over_the_film's_valence_edge_eV": 2.87, "share_on_the_guest": 0.19}, "atoms_within_3.6_Å_of_the_guest_xyz": "O -1.30 -0.10 -1.40; O 0.82 1.53 -0.89; O 0.87 0.85 1.62; O -0.67 -1.62 1.02; O 1.26 -1.46 -0.65; O -1.54 1.24 0.73; Zr 1.31 2.96 0.52; Zr -2.38 1.88 -1.31; Zr -0.90 1.53 2.82; Zr 0.42 -3.31 0.30"}, "cell 3": {"from_its_crystal_eV": 0.42, "charge_correction_in_that_eV": 0.88, "film's_bonds_changed": {"broken": {"Zr–O": 19}, "made": {"Zr–O": 20}}, "neighbours_Å": "O 1.93, O 1.95, O 1.98, O 2.06, O 2.06, O 2.06", "guest's_Bader_charge_e": 3.04, "cell's_moment_μB": 0, "atoms_within_3.6_Å_of_the_guest_xyz": "O 0.94 0.12 1.69; O -0.74 -0.23 -1.78; O 1.51 -0.96 -0.83; O -1.59 0.58 1.16; O -0.67 -1.81 0.72; O 0.24 1.96 -0.60; Zr -1.65 1.80 -1.91; Zr 0.52 -1.98 -2.44; Zr -0.37 1.38 2.90; Zr -2.48 -1.32 1.90; Zr 0.80 -2.10 2.76"}}}}, "charges_with_no_value": {"+2": "In r²SCAN an electron lies in the film, away from the guest, in most or all of the cells."}, "run_times": ["the guest's starting places, by geometry alone, 3 runs: 6 to 12 s each on 4 vCPUs (AMD EPYC 9755).", "relaxations with a learned potential, and not DFT, 42 runs (109 atoms): 3 to 19 s each on one shared H100.", "relaxations at each charge, in r²SCAN at the searches' cutoff, in our DFT code, 3 runs (109 atoms): 173 to 207 s each on one H100.", "relaxations at each charge, in r²SCAN at the searches' cutoff, in our DFT code, 23 runs (109 atoms): 159 to 2,158 s each on 4 vCPUs (AMD EPYC 9755).", "relaxations of the film with the guest taken out, in r²SCAN at the searches' cutoff, in our DFT code, 13 runs (108 atoms): 148 to 890 s each on 4 vCPUs (AMD EPYC 9755).", "single points in r²SCAN, with the search for lower states, in our DFT code, 13 runs (108 atoms): 97 to 678 s each on 8 vCPUs (AMD EPYC 9755).", "single points in r²SCAN, then r²SCAN+rVV10, then PBEsol, with the search for lower states, in our DFT code, 24 runs (108 to 109 atoms): 92 to 781 s each on 8 vCPUs (AMD EPYC, AMD EPYC 9755).", "single points in HSE06, then DD-PBE0, with the search for lower states, in our DFT code, 3 runs (108 atoms): 14 to 18 s each on one H200.", "single points in HSE06, then DD-PBE0, with the search for lower states, in our DFT code, 21 runs (109 atoms): 15 to 50 s each on one H100.", "the free atom in r²SCAN, in our DFT code (1 atoms): 38 s on 8 vCPUs (AMD EPYC).", "the free atom in r²SCAN+rVV10, in our DFT code (1 atoms): 64 s on 8 vCPUs (AMD EPYC).", "the free atom in PBEsol, in our DFT code (1 atoms): 25 s on 8 vCPUs (AMD EPYC).", "the free atom in HSE06, in our DFT code (1 atoms): 30 s on 8 vCPUs (AMD EPYC).", "the free atom in DD-PBE0, in our DFT code (1 atoms): 42 s on 8 vCPUs (AMD EPYC 9755).", "the guest's own crystal, relaxed in r²SCAN, in our DFT code (2 atoms): 23 s on 8 vCPUs (AMD EPYC).", "the guest's own crystal, relaxed in r²SCAN+rVV10, in our DFT code (2 atoms): 21 s on 8 vCPUs (AMD EPYC).", "the guest's own crystal, relaxed in PBEsol, in our DFT code (2 atoms): 15 s on 8 vCPUs (AMD EPYC)."]}